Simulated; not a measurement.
{"formula": "RbBi2", "space_group": "Fd-3m", "property": "sound speeds, the Debye temperature, and rough estimates of the thermal conductivity", "method": {"name": "Christoffel's equation for sound, starting from the crystal as relaxed in revPBE", "program": "dft", "run_in": "revPBE", "by_quantity": ["Debye temperature, longitudinal speed of sound, transverse speed of sound: revPBE, from the elastic constants"], "in_general": "The elastic constants, from strained cells in the ground state's own method, give the speeds and the Debye temperature. Cahill's model gives the conductivity of a glass, and Slack's formula a rough one for the crystal, with no scattering calculated and the anharmonicity guessed from Poisson's ratio. In our test on 51 measured crystals, with r²SCAN's elastic constants, Slack's was typically off by a factor of 2.6, either way. The ground state's own program gives the stresses. Our own scripts fit the elastic constants to them, and apply the published formulas."}, "structure": {"origin_choice": 2, "cell": {"a": 9.831}, "sites": [["Rb", "8a", 0.125, 0.125, 0.125], ["Bi", "16d", 0.5, 0.5, 0.5]], "relaxed_in": "revPBE", "starting_structure": "a calculated one from the Materials Project"}, "values": {"longitudinal_sound_speed_of_a_polycrystal_in_km/s": 2.27, "shear_sound_speed_of_a_polycrystal_in_km/s": 1.09, "Debye_mean_of_the_sound_speeds_in_km/s": 1.23, "highest_sound_speed_in_any_direction_in_km/s": 2.27, "lowest_sound_speed_in_any_direction_in_km/s": 1.09, "acoustic_impedance_of_a_polycrystal_in_MRayl": 16.0, "Debye_temperature_from_the_elastic_constants_in_K": 107, "least_lattice_thermal_conductivity_at_300_K_by_Cahill's_model_in_W/(m_K)": 0.21, "lattice_thermal_conductivity_at_300_K_by_Slack's_formula_in_W/(m_K)": null}, "notes_on_the_results": {"notes": ["Sound, from the elastic constants by the DFT code's revPBE: in a polycrystal 2.27 km/s lengthwise and 1.09 in shear, from a bulk modulus of 25.0 GPa, a shear modulus of 8.4 GPa and a density of 7.04 g/cm³. Its acoustic impedance is 16.0 MRayl.", "The three waves' speeds in km/s are 2.27, 1.09 and 1.09 along a. Over all directions they range from 1.09 to 2.27.", "Debye temperature: 107 K, from a mean speed of 1.23 km/s, which is over the single crystal's directions and weights the slowest waves most.", "Cahill's model gives 0.21 W/(m K) at 300 K for the conductivity that its lattice would have as a glass, which is roughly the least that it could have.", "In revPBE it is a metal, whose electrons carry and scatter heat, so Slack's estimate is left out."]}, "run_times": {"this_calculation": ["revPBE relaxation in a fixed cell for the elastic constants, 2 runs (6 atoms, 10×10×10 k-mesh, 3 steps): 14 to 25 s each on 16 vCPUs (AMD EPYC)."]}}